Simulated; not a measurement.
{"formula": "MnVSb2O8", "space_group": "Cmmm", "property": "electric field gradients and quadrupole couplings", "method": {"name": "r²SCAN+U (U = 1.7 eV on Mn and 1 eV on V)", "program": "dft", "known_error": "In our tests on 74 crystals, none a known magnet or with a U, 83 quadrupole couplings lay typically 10% from the measured ones, but small ones can be far off, and in four salts with nearly degenerate d orbitals Fe's Mössbauer splittings were mostly 1.6 to 3 times too large."}, "notes": ["The gradients are for atoms at rest. Vzz is the tensor's principal value of largest size. A coupling is the size of eQVzz/h, for the isotope's tabulated quadrupole moment Q (Stone, IAEA, INDC(NDS)-0833, 2021). A site's number counts its element's sites in the structure's order.", "Spin–orbit coupling is left out, which can move the gradients at and beside Sb. In our tests it moved some heavy elements' by next to nothing, and Bi's in Bi₂Se₃ by over half.", "The gradients are those of the magnetic state, whose order, uneven filling of the orbitals or slight distortion can give a site a gradient or an asymmetry that the structure's symmetry forbids. Where it makes a site's atoms differ, the largest is given. An NQR line leaves out the hyperfine field of that order, which would split it.", "The remaining notes are on the crystal's structure and ground state.", "In our tests on oxides, the gap in r²SCAN with a U missed measured ones by 0.5 eV on average, and was about as often too wide as too narrow.", "r²SCAN+U can choose the wrong magnetic order, or give one to a crystal that really has none."], "caution": "Some of these results are doubtful; see the notes after them.", "structure": {"cell": {"a": 6.448, "b": 6.785, "c": 6.117}, "sites": [["Mn", "2a", 0, 0, 0], ["V", "2d", 0, 0, 0.5], ["Sb", "4l", 0, 0.5, 0.2472], ["O", "4i", 0, 0.3114, 0], ["O", "4j", 0, 0.3073, 0.5], ["O", "8o", 0.1948, 0, 0.2461]], "relaxed_in": "r²SCAN+U (U = 1.7 eV on Mn and 1 eV on V)", "starting_structure": "a calculated one from the Alexandria database"}, "values": {"sites": {"Mn": {"Vzz_1e21_V_per_m2": -8.9, "asymmetry": 0.38, "isotope": "55Mn", "quadrupole_coupling_size_MHz": 71.0, "highest_NQR_line_MHz": 20.7}, "V": {"Vzz_1e21_V_per_m2": -11.3, "asymmetry": 0.47, "isotope": "51V", "quadrupole_coupling_size_MHz": 14.2, "highest_NQR_line_MHz": 2.98}, "Sb": {"Vzz_1e21_V_per_m2": 8.39, "asymmetry": 0.38, "Vzz_axis": "along b", "isotope": "121Sb", "quadrupole_coupling_size_MHz": 110, "highest_NQR_line_MHz": 32.2}, "O1": {"Vzz_1e21_V_per_m2": -11.3, "asymmetry": 0.63, "isotope": "17O", "quadrupole_coupling_size_MHz": 7.02, "highest_NQR_line_MHz": 1.97}, "O2": {"Vzz_1e21_V_per_m2": -10.9, "asymmetry": 0.38, "isotope": "17O", "quadrupole_coupling_size_MHz": 6.74, "highest_NQR_line_MHz": 1.97}, "O3": {"Vzz_1e21_V_per_m2": 9.23, "asymmetry": 0.92, "isotope": "17O", "quadrupole_coupling_size_MHz": 5.71, "highest_NQR_line_MHz": 1.53}}}, "ground_state": {"method": "r²SCAN+U", "program": "dft", "energy_above_hull_meV_per_atom": 38, "magnetic_order": "antiferromagnetic"}, "notes_on_the_results": {"notes": ["By Löwdin's projections, Sb's p orbital along the axis of Vzz holds 0.57 electrons, and the two across it 0.59 each on average. These counts move charge from anions to cations, so they compare only between sites with like neighbours, and to about 0.03 electron. In our tests an imbalance of under 0.2 electron followed the gradient poorly.", "Where the asymmetry is near 1, Vzz's sign and axis say little.", "The remaining notes are on the crystal's structure and ground state.", "The electrons with a U may settle in several states, and this is the lowest that a search found in this cell."]}, "run_times": {"this_property": ["r²SCAN+U single point with electric field gradients (24 atoms, 144 k-points, spin-polarised): 33 s on 16 vCPUs (AMD EPYC).", "r²SCAN+U single point (24 atoms, 144 k-points, spin-polarised): 41 s on 16 vCPUs (AMD EPYC).", "Together these used 20 vCPU-minutes."]}}